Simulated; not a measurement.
{"title": "HF breaking the Si–Si back bond of (*Si)₂SiF₂, with H₂O as the proton's relay, on Si₀.₅Ge₀.₅(100)-(2×1), with one H on each dimer atom (after 1 HF), at site 6", "sort": "cleavage of a back bond", "process": "chemical etching, by neutral molecules or atoms in a vacuum, with no ions, light or solvent", "equation": "(*Si)₂SiF₂ + HF(g) + H₂O(g) → (*Si)SiF₃ + *SiH + H₂O(g)", "notation": "A star marks an atom that is bound to the rest of the solid, a dot a dangling bond, and (g) one molecule or atom in the gas.", "surface": "Si₀.₅Ge₀.₅(100)-(2×1), with one H on each dimer atom. On the reacting Si atom, F took the place of H. The surface had already been through (*GeH)(*Si)₂SiF + HF(g) → (*Si)₂SiF₂ + *GeH₂. Each earlier step gave the lowest such product that a search found, whatever its barrier.", "molecules": ["HF, hydrogen fluoride", "H₂O, water"], "series": [{"series": "A molecule breaks one of a surface atom's bonds (the etchant: HF; the surface: Si₀.₅Ge₀.₅(100)-(2×1), with one H on each dimer atom; the site: 6; the bond: to *Si (a back bond); the atom's end groups: F₂; the atom's bonds to the solid: 2; the earlier steps: 1 × HF)", "what_changes": "the proton's relay", "here": "H₂O"}, {"series": "A molecule breaks one of a surface atom's bonds (the etchant: HF; the proton's relay: H₂O; the atom's end groups: F₂; the atom's bonds to the solid: 2; the earlier steps: 1 × HF; the kind of bond: one to the solid)", "what_changes": "the surface and its site, and where an atom has unlike bonds the one that breaks", "here": "Si₀.₅Ge₀.₅(100)-(2×1), with one H on each dimer atom; site 6; (*Si)₂SiF₂; bond to *Si (a back bond)"}, {"series": "A molecule breaks one of a surface atom's bonds (the etchant: HF; the proton's relay: H₂O; the surface: Si₀.₅Ge₀.₅(100)-(2×1), with one H on each dimer atom; the site: 6; the atom's end groups at first: F; the kind of bond: one to the solid; the earlier steps' gas: HF)", "what_changes": "the number of earlier steps on that atom, and where an atom has unlike bonds the one that breaks", "here": "1, (*Si)₂SiF₂, bond to *Si (a back bond)"}], "method": {"slab": "The slab was cut from the bulk crystal, with 7 atomic layers and an H-capped back. The lowest 2 layers and their H are held. For this record DFT relaxed all but the 32 held atoms of the slab's 82 (Ge₂₈Si₂₈H₂₄F₂), in a periodic cell of 11.07 by 11.07 Å at 90° (1.22 nm²) that is 25 Å high. The cell's sides and the held atoms' places were set beforehand, with our DFT code, another plane-wave PAW code.", "dft": "Plane-wave PAW DFT in VASP 6.6.1, with a cutoff of 500 eV, a 2×2 mesh of k-points shifted from Γ by 0.5 and 0.5 of a step, Gaussian smearing of 0.01 eV and a dipole correction. Each gas is one molecule in a box, at the same cutoff. The PAW datasets are VASP's F_GW_new, Ge_GW, H_GW, O_GW_new and Si, whose projectors are applied in real space on slabs. Structures were converged on r²SCAN+rVV10's own forces, to 0.03 eV/Å unless a doubt says otherwise, by our optimiser, in which a learned potential only chooses the next point. Each energy is then a single point from a fresh start, with its total moment held at a whole number. Where a closed shell on a slab had orbitals that polarise easily, or a narrow gap, a start with opposed moments was tried too, and a triplet if that won, if the gap was narrow or, in r²SCAN+rVV10, if one atom had filled and empty levels close together. A molecule with a small gap was tried at other total moments. Other methods began from r²SCAN+rVV10's moments, and on a slab kept an open shell's total. The lowest state is given, and that search can miss a lower one. The values in HSE06-D3(BJ), rev-vdW-DF2 and RPBE are such single points on r²SCAN+rVV10's structures, and not those methods' own minima or saddles. RPBE has no dispersion term, so can put a state that dispersion binds, as it does a large adsorbed molecule, far too high. Short launches in RPBE start each run, seed its spins, and print the charges of r²SCAN+rVV10's orbitals, which they then hold still. Their energies and forces, of which VASP can warn, aren't used. HSE06's exact exchange is on VASP's coarser grid (PRECFOCK = Fast), which by an estimate puts about 1% of such cases off by 0.02 to 0.05 eV, or over 10% of a small value.", "search": "Paths were searched with the potential PET-MAD (PET-MAD-S 1.6, learned from r²SCAN without spin), with D3(BJ) added. From 2 choices of reacting atoms it relaxed 155 poses with the bonds half made, tried to climb from 5 of them to saddles, and drove the bonds from 16 other starts, and found 14 paths, repeats included. 9 of the lowest paths were then tried in DFT. The record gives one that runs downhill from the gas if there is one, and otherwise the lowest, preferring those without side reactions. Each saddle has a negative curvature in DFT, and was followed down on both sides. A lower path, or another reaction altogether, may exist. Any barrier between the gas and the path's start wasn't searched for in DFT. Beside those counts, a second search from 24 new starts, with another learned potential, offered DFT two further paths. The lowest product was also sought by a second search, from new starts.", "clusters": "A value “on a cluster” is the slab's in HSE06-D3(BJ), plus the named method's less HSE06-D3(BJ)'s on H15F3GeOSi5, which is cut from each structure around the reacting atoms, with H on its 11 cut bonds. A gas is its own cluster. Those runs are PySCF's, all-electron and scalar-relativistic (X2C), with density fitting and no counterpoise correction. The functionals are in x2c-TZVPPall with added diffuse functions, and the VV10 and rVV10 terms are evaluated on densities that were converged without them. CCSD(T) is on restricted Hartree–Fock orbitals in x2c-TZVPPall, with a frozen core, and without the empty natural orbitals that MP2 and HSE06 hardly fill. MP2 adds those orbitals and the step to x2c-QZVPPall with diffuse functions, without extrapolating. Whatever the cluster leaves out, such as most of a molecule's binding by dispersion, stays the hybrid's. As a test of the cut, the change from r²SCAN+rVV10 to HSE06-D3(BJ) in the barrier differs by 0.05 eV between cluster and slab, or 4% of that value. In six steps of deposition, ωB97M-V's values on a cluster lay a mean 0.07 eV (6%) from its values on the whole slab in our DFT code, mostly binding more, and 0.19 eV (25%) for one adsorption.", "zero_point_terms": "They are harmonic, from the vibrations of 14 atoms at and around the reacting bonds, with all the others held. DFT's are from central differences of 0.03 Å, which soften the turning of an X–H, so that a free H₂'s or HF's reads up to about 200i cm⁻¹. "}, "known_errors": ["Where 17 saddles from the same search were set against experiments, mostly for small molecules on silicon and metals, r²SCAN+rVV10's energy from the gas was off by 0.38 eV on average (70% of their mean size), and too low in 16. Against seven measured activation energies of eliminations from silanes, halodisilanes and germanes in the gas, r²SCAN+rVV10 with zero-point terms was off by 0.18 eV on average (8%), and missed our mark on the changes between like reactions (0.28 eV off, or about 100% of their mean size). On those molecules ωB97M-V (7%) and CCSD(T) (5%) met our marks. The highest step of one atom's removal didn't predict the measured activation energies of eight whole etches of Si and SiO₂, and missed our mark. Three of those, all by halogens or their atoms, had a stage for which no path to a stable product was found, and the other five were off by 0.8 eV on average (about 80%). These checks, and any counts of repeated searches, are from calculations in our DFT code, another code. The quickest 26 of 28 steps that were searched afresh in both codes had the same sort of outcome, though in one a search found only a part of the path. Their r²SCAN+rVV10 barriers and other energies differed by a mean 0.018 eV (under 2%), and by at most 0.05 eV but for two reaction energies (0.13 and 0.28 eV), whose searches probably found different products. The other 2 weren't compared.", "In a random 44 steps with a whole barrier, a harder search from another seed moved that by a mean 0.04 eV (3%), and lowered no highest saddle by over 0.05 eV, but in two it found only a barrier 0.3 or 0.5 eV (5 or 48%) higher. Of eight with a partial or stray path, it lowered one by 1.05 eV (75% of those barriers' mean). Of 11 with no barrier, it gave a saddle in one. ", "Energies are electronic ones, extrapolated to no smearing, with no zero-point, thermal or entropy terms and no spin–orbit coupling. They hold for this slab and coverage, and the slab's size wasn't varied for this case.", "A surface that earlier steps prepared may not be in its lowest form. "], "doubts": ["The alloy is one random arrangement, with each layer half Ge and every dimer Si–Ge, whereas Ge gathers at a real face."], "reacting_bonds": {"mechanism_searched": "The reacting Si atom gains F, and the Si atom from which it parts gains H. The proton goes by way of H₂O, which takes it and gives up one of its own.", "site_and_mechanism": "by a relay", "bonds_to_form": ["Si55–F83", "O85–H84", "Si48–H86"], "bonds_to_break": ["F83–H84", "O85–H86", "Si55–Si48"]}, "outcome": "One saddle was found on the path.", "values": [{"quantity": "barrier", "definition": "The energy of the saddle less that of the adsorbed complex. The path itself starts 0.18 eV above the latter, and no barrier between those two was calculated.", "eV": {"r²SCAN+rVV10": 1.22, "CCSD(T) on a cluster": 1.54, "HSE06-D3(BJ)": 1.38, "rev-vdW-DF2": 1.23, "RPBE": 1.45, "ωB97M-V on a cluster": 1.41}, "agreement": "The slab's 3 methods with dispersion span 0.16 eV, or 13% of r²SCAN+rVV10's value.", "zero_point_term_to_add_eV": {"r²SCAN+rVV10": -0.04}}, {"quantity": "saddle's energy from the gas", "definition": "The energy of the saddle less that of the reactants apart. It's negative where the saddle lies below the gas's level.", "eV": {"r²SCAN+rVV10": 0.32, "CCSD(T) on a cluster": 0.85, "HSE06-D3(BJ)": 0.61, "rev-vdW-DF2": 0.42, "RPBE": 1.3, "ωB97M-V on a cluster": 0.65}, "agreement": "The slab's 3 methods with dispersion agree on the sign, and span 0.29 eV, or 91% of r²SCAN+rVV10's value. RPBE, without dispersion, has the same sign as r²SCAN+rVV10.", "zero_point_term_to_add_eV": {"r²SCAN+rVV10": 0.12}}, {"quantity": "reverse barrier", "definition": "The energy of the saddle less that of the path's end.", "eV": {"r²SCAN+rVV10": 1.79, "CCSD(T) on a cluster": 2.23, "HSE06-D3(BJ)": 1.8, "rev-vdW-DF2": 1.65, "RPBE": 1.9, "ωB97M-V on a cluster": 2.09}, "agreement": "The slab's 3 methods with dispersion span 0.15 eV, or 8% of r²SCAN+rVV10's value.", "zero_point_term_to_add_eV": {"r²SCAN+rVV10": 0.02}}, {"quantity": "adsorption energy", "definition": "The energy of the adsorbed complex less that of the reactants apart. It's negative where the gas binds, before it reacts. Only places near the reacting sites were searched.", "eV": {"r²SCAN+rVV10": -0.9, "CCSD(T) on a cluster": -0.69, "HSE06-D3(BJ)": -0.78, "rev-vdW-DF2": -0.81, "RPBE": -0.14, "ωB97M-V on a cluster": -0.75}, "agreement": "The slab's 3 methods with dispersion agree on the sign, and span 0.12 eV, or 13% of r²SCAN+rVV10's value. RPBE, without dispersion, has the same sign as r²SCAN+rVV10.", "zero_point_term_to_add_eV": {"r²SCAN+rVV10": 0.16}}, {"quantity": "reaction energy", "definition": "The energy of the products apart less that of the reactants apart. It's negative where the step releases energy. The surface after was relaxed from this path's end, and may not be in its lowest form.", "eV": {"r²SCAN+rVV10": -1.3, "CCSD(T) on a cluster": -1.27, "HSE06-D3(BJ)": -1.08, "rev-vdW-DF2": -1.1, "RPBE": -0.77, "ωB97M-V on a cluster": -1.32}, "agreement": "The slab's 3 methods with dispersion agree on the sign, and span 0.22 eV, or 17% of r²SCAN+rVV10's value. RPBE, without dispersion, has the same sign as r²SCAN+rVV10.", "zero_point_term_to_add_eV": {"r²SCAN+rVV10": 0.03}}, {"quantity": "reaction energy before anything leaves", "definition": "The energy of the path's end less that of the reactants apart.", "eV": {"r²SCAN+rVV10": -1.46, "CCSD(T) on a cluster": -1.38, "HSE06-D3(BJ)": -1.2, "rev-vdW-DF2": -1.23, "RPBE": -0.6, "ωB97M-V on a cluster": -1.44}, "agreement": "The slab's 3 methods with dispersion agree on the sign, and span 0.26 eV, or 18% of r²SCAN+rVV10's value. RPBE, without dispersion, has the same sign as r²SCAN+rVV10.", "zero_point_term_to_add_eV": {"r²SCAN+rVV10": 0.1}}, {"quantity": "desorption energy of what leaves", "definition": "The energy of the products apart less that of the path's end. It includes the surface's relaxation afterwards, and no barrier to it was searched for.", "eV": {"r²SCAN+rVV10": 0.16, "CCSD(T) on a cluster": 0.11, "HSE06-D3(BJ)": 0.12, "rev-vdW-DF2": 0.13, "RPBE": -0.17, "ωB97M-V on a cluster": 0.12}, "agreement": "The slab's 3 methods with dispersion agree on the sign, and span 0.04 eV, or 25% of r²SCAN+rVV10's value. RPBE, without dispersion, has the opposite sign to r²SCAN+rVV10.", "zero_point_term_to_add_eV": {"r²SCAN+rVV10": -0.06}}], "rate_constants": {"about": "log₁₀ of rates in s⁻¹ over one saddle at one site, by harmonic transition-state theory. Each takes its method's energies, and r²SCAN+rVV10's quantum vibrations of the atoms that the zero-point terms cover, with those under 50 cm⁻¹ raised to that. The spread is that of the methods with dispersion. It isn't the whole error, since tunnelling, other paths, anharmonic motion and the other atoms' entropy are left out. None is given where a barrier is too low for the theory, or from a molecule that the method binds by under 3kT. They haven't been checked against measurements, and aren't rates of growth or etching.", "tables": [{"of": "From the adsorbed complex over the saddle. The molecule can desorb instead, so this doesn't rank gases by how readily they react.", "rates": [{"celsius": 25, "log10_per_second": {"r²SCAN+rVV10": -8.6, "CCSD(T) on a cluster": -14.0, "HSE06-D3(BJ)": -11.3, "rev-vdW-DF2": -8.7, "RPBE": null, "ωB97M-V on a cluster": -11.7}, "spread_in_decades": 5.4}, {"celsius": 250, "log10_per_second": {"r²SCAN+rVV10": -0.3, "CCSD(T) on a cluster": -3.4, "HSE06-D3(BJ)": -1.8, "rev-vdW-DF2": -0.3, "RPBE": null, "ωB97M-V on a cluster": -2.0}, "spread_in_decades": 3.1}, {"celsius": 600, "log10_per_second": {"r²SCAN+rVV10": 4.1, "CCSD(T) on a cluster": 2.3, "HSE06-D3(BJ)": 3.2, "rev-vdW-DF2": 4.1, "RPBE": null, "ωB97M-V on a cluster": 3.0}, "spread_in_decades": 1.8}]}, {"of": "Backwards from the path's end over the saddle. The molecule can desorb instead, so this doesn't rank gases by how readily they react.", "rates": [{"celsius": 25, "log10_per_second": {"r²SCAN+rVV10": -19.0, "CCSD(T) on a cluster": null, "HSE06-D3(BJ)": null, "rev-vdW-DF2": null, "RPBE": null, "ωB97M-V on a cluster": null}}]}]}, "notes": ["A separate search over sites and conformers found no product of this equation alone that lies more than 0.05 eV below this path's."], "states": {"about": "All of these are r²SCAN+rVV10's, unless a key names another method. An atom's number is its place in the cell, and a bonded neighbour is any atom within about 1.3 times the sum of the covalent radii, which at a saddle can be a mere contact. Energies count from the surface before the step, with any arriving gas far away. An imaginary wavenumber is from DFT's curvature along a direction that the optimiser's model gave, so its size is roughly a lower limit. Stiff vibrations are the harmonic ones above 1300 cm⁻¹, of the atoms around the reacting bonds alone. A slab's gap and edges are those of the whole thin slab at its k-points, surface states and underside included, so they aren't the material's own. Those points omit Γ, so they can overstate even the slab's gap, and serve only to compare states. Where a molecule has no bound empty level, its LUMO is a state of its box. The dipole is the whole cell's, and is positive where its positive end is on top. Bader's charges are left out where their basins were doubtful, and on a slab with covalent bonds between like atoms, where their signs can mislead. Hirshfeld's are on another scale, and are usually several times smaller. ", "in_order": [{"state": "the surface before the step", "is": "a minimum", "lengths_Å": {"Si55–Si48": 2.35}, "stiff_vibrations_per_cm": [2092], "bonded_neighbours_Å": {"Si48": "Si55 2.35, Si35 2.36, Si40 2.38, Ge56 2.41", "Si55": "F81 1.60, F80 1.61, Si47 2.34, Si48 2.35"}, "hirshfeld_charges_e": {"Si48": -0.01, "Si55": 0.32}, "gap_eV": {"r²SCAN+rVV10": 1.72, "HSE06-D3(BJ)": 2.11}, "band_edges_from_the_vacuum_eV": {"r²SCAN+rVV10": {"highest_filled": -5.23, "lowest_empty": -3.52}, "HSE06-D3(BJ)": {"highest_filled": -5.45, "lowest_empty": -3.34}}, "dipole_e_Å": -0.12}, {"state": "the first arriving gas", "is": "a molecule of HF", "lengths_Å": {"F83–H84": 0.92}, "stiff_vibrations_per_cm": [4055], "bonded_neighbours_Å": {"F83": "H84 0.92", "H84": "F83 0.92"}, "hirshfeld_charges_e": {"F83": -0.22, "H84": 0.22}, "homo_lumo_gap_eV": {"r²SCAN+rVV10": 9.72, "HSE06-D3(BJ)": 10.73}}, {"state": "the second arriving gas", "is": "a molecule of H₂O", "lengths_Å": {"O85–H86": 0.96}, "stiff_vibrations_per_cm": [1629, 3778, 3882], "bonded_neighbours_Å": {"O85": "H86 0.96, H87 0.96", "H86": "O85 0.96"}, "hirshfeld_charges_e": {"O85": -0.31, "H86": 0.15}, "homo_lumo_gap_eV": {"r²SCAN+rVV10": 7.19, "HSE06-D3(BJ)": 7.95}}, {"state": "the adsorbed complex", "is": "a minimum off the path, the lowest that was found with the gas whole, which may lie at another site", "energy_eV": -0.9, "lengths_Å": {"O85–H84": 1.58, "F83–H84": 0.97, "O85–H86": 0.96, "H87–F80": 1.89, "F83–Ge56": 3.14}, "stiff_vibrations_per_cm": [1639, 2121, 3122, 3664, 3797], "bonded_neighbours_Å": {"Ge56": "H79 1.54, Si48 2.42, Si51 2.44, Ge41 2.45", "F80": "Si55 1.63", "F83": "H84 0.97", "H84": "F83 0.97", "O85": "H86 0.96, H87 0.97", "H86": "O85 0.96", "H87": "O85 0.97"}, "hirshfeld_charges_e": {"Ge56": 0.07, "F80": -0.16, "F83": -0.2, "H84": 0.12, "O85": -0.21, "H86": 0.17, "H87": 0.13}, "gap_eV": {"r²SCAN+rVV10": 1.71, "HSE06-D3(BJ)": 2.11}, "dipole_e_Å": -0.07}, {"state": "the path's start", "is": "a minimum", "energy_eV": -0.72, "lengths_Å": {"Si55–F83": 3.61, "O85–H84": 1.6, "Si48–H86": 4.76, "F83–H84": 0.96, "O85–H86": 0.96, "Si55–Si48": 2.35}}, {"state": "the saddle", "is": "a saddle", "energy_eV": 0.32, "lengths_Å": {"Si55–F83": 1.63, "O85–H84": 0.99, "Si48–H86": 2.03, "F83–H84": 2.72, "O85–H86": 1.08, "Si55–Si48": 2.88}, "angles_deg": {"H84–F83–Si55": 106, "Si48–Si55–F83": 74, "F83–H84–O85": 92, "H86–O85–H84": 100, "O85–H86–Si48": 166, "Si55–Si48–H86": 65}, "stiff_vibrations_per_cm": [1538, 1568, 1819, 1962, 3299, 3318], "bonded_neighbours_Å": {"Si48": "Si35 2.38, Si40 2.38, Si55 2.88, Ge56 2.45", "Si55": "F81 1.63, F83 1.63, F80 1.65, Si47 2.38, Si48 2.88", "F83": "Si55 1.63", "H84": "O85 0.99", "O85": "H84 0.99, H87 0.99, H86 1.08", "H86": "O85 1.08"}, "hirshfeld_charges_e": {"Si48": -0.07, "Si55": 0.37, "F83": -0.19, "H84": 0.18, "O85": -0.07, "H86": 0.1}, "gap_eV": {"r²SCAN+rVV10": 1.58, "HSE06-D3(BJ)": 1.97}, "dipole_e_Å": 0.16}, {"state": "the path's end", "is": "a minimum", "energy_eV": -1.46, "lengths_Å": {"Si55–F83": 1.6, "O85–H84": 0.97, "Si48–H86": 1.48, "F83–H84": 1.9, "O85–H86": 3.38, "Si55–Si48": 4.05}, "stiff_vibrations_per_cm": [1636, 2123, 2219, 3726, 3817], "bonded_neighbours_Å": {"Si48": "H86 1.48, Si35 2.34, Si40 2.36, Ge56 2.40", "Si55": "F81 1.59, F80 1.59, F83 1.60, Si47 2.34", "F83": "Si55 1.60", "H84": "O85 0.97", "O85": "H87 0.96, H84 0.97", "H86": "Si48 1.48"}, "hirshfeld_charges_e": {"Si48": 0.06, "Si55": 0.47, "F83": -0.15, "H84": 0.11, "O85": -0.28, "H86": -0.09}, "gap_eV": {"r²SCAN+rVV10": 1.81, "HSE06-D3(BJ)": 2.2}, "dipole_e_Å": -0.13}, {"state": "the surface after the step", "is": "a minimum", "lengths_Å": {"Si55–F83": 1.59, "Si48–H86": 1.49, "Si55–Si48": 3.76}, "stiff_vibrations_per_cm": [2100, 2147], "bonded_neighbours_Å": {"Si48": "H86 1.49, Si35 2.33, Si40 2.39, Ge56 2.39", "Si55": "F81 1.58, F80 1.59, F83 1.59, Si47 2.33", "F83": "Si55 1.59", "H86": "Si48 1.49"}, "hirshfeld_charges_e": {"Si48": 0.06, "Si55": 0.46, "F83": -0.16, "H86": -0.09}, "gap_eV": {"r²SCAN+rVV10": 1.8, "HSE06-D3(BJ)": 2.21}, "band_edges_from_the_vacuum_eV": {"r²SCAN+rVV10": {"highest_filled": -5.35, "lowest_empty": -3.55}, "HSE06-D3(BJ)": {"highest_filled": -5.58, "lowest_empty": -3.37}}, "dipole_e_Å": -0.19}, {"state": "the leaving gas", "is": "a molecule of H₂O", "lengths_Å": {"O85–H84": 0.96}, "stiff_vibrations_per_cm": [1630, 3777, 3881], "bonded_neighbours_Å": {"H84": "O85 0.96", "O85": "H84 0.96, H87 0.96"}, "hirshfeld_charges_e": {"H84": 0.15, "O85": -0.31}, "homo_lumo_gap_eV": {"r²SCAN+rVV10": 7.2, "HSE06-D3(BJ)": 7.95}}]}, "structures": {"about": "Positions in Å of the reacting groups and the atoms that hold them, with the vacuum along +z. The minima and saddles are r²SCAN+rVV10's. The slab is periodic in its plane, so two bonded atoms may be printed a cell apart.", "the path's start": "Si35 2.73 -0.05 12.45; Si40 0.04 2.79 12.56; Si47 -1.37 -1.44 13.89; Si48 1.44 1.35 13.85; Si55 -0.03 0.03 15.12; Ge56 3.27 2.20 15.19; F80 -1.01 1.01 15.94; F81 0.75 -0.81 16.23; F83 1.47 1.30 18.14; H84 0.82 2.00 18.09; O85 -0.36 3.05 17.88; H86 -0.16 3.92 17.52; H87 -0.94 2.64 17.23", "the saddle": "Si35 2.67 -0.06 12.49; Si40 0.07 2.79 12.52; Si47 -1.31 -1.47 13.96; Si48 1.27 1.26 13.89; Si55 -0.06 -0.50 15.73; Ge56 3.25 2.15 15.04; F80 -1.07 0.57 16.49; F81 -0.24 -1.80 16.68; F83 1.35 -0.09 16.43; H84 1.23 2.60 16.86; O85 0.32 2.66 16.48; H86 0.48 2.17 15.53; H87 -0.28 1.98 16.90", "the path's end": "Si35 2.78 -0.04 12.37; Si40 0.04 2.82 12.53; Si47 -1.41 -1.50 14.03; Si48 1.49 1.37 13.72; Si55 -0.89 -0.79 16.20; Ge56 3.24 2.13 15.17; F80 -2.22 -0.15 16.78; F81 -0.53 -2.05 17.10; F83 0.24 0.25 16.66; H84 0.31 2.15 16.68; O85 0.18 3.08 16.47; H86 0.55 0.44 14.40; H87 -0.65 3.32 16.90"}, "run_times": ["search for the lowest product with the learned potential PET-MAD and D3(BJ), 3 runs (82 to 87 atoms): 202 to 341 s each on 16 vCPUs (AMD EPYC).", "relaxations with the learned potential PET-MAD and D3(BJ) (82 atoms): 143 s on 8 vCPUs (AMD EPYC).", "search for the step's paths with the learned potential PET-MAD and D3(BJ) (87 atoms): 3,060 s on 16 vCPUs (AMD EPYC).", "starts for a second search with the learned potential PET-MAD and D3(BJ) (87 atoms): 226 s on 8 vCPUs (AMD EPYC).", "searches for saddles and their ends with a learned potential, and not DFT (87 atoms): 206 s on one shared H100.", "single points on a second search's paths with the learned potential PET-MAD and D3(BJ) (87 atoms): 149 s on 4 vCPUs (AMD EPYC).", "first guesses at the step's saddles with the learned potential PET-MAD and D3(BJ) (84 atoms): 335 s on 16 vCPUs (AMD EPYC).", "relaxations with a learned potential, and not DFT (84 atoms): 35 s on one shared H100.", "checks of the proposed structures with the learned potential PET-MAD and D3(BJ) (84 atoms): 22 s on 8 vCPUs (AMD EPYC).", "single points of a molecule or a capped cluster in HSE06-D3(BJ), ωB97M-V, r²SCAN+rVV10, in a triple-zeta basis, in PySCF, 5 runs (2 to 22 atoms): 10 to 251 s each on 8 vCPUs (AMD EPYC, Intel Xeon).", "CCSD(T) of a molecule or a capped cluster in a triple-zeta basis, with MP2 in a quadruple-zeta one, in PySCF, 2 runs (20 to 22 atoms): 853 to 2,145 s each on 16 vCPUs (AMD EPYC, Intel Xeon).", "CCSD(T) of a molecule or a capped cluster in a triple-zeta basis, with MP2 in a quadruple-zeta one, in PySCF, 3 runs (2 to 3 atoms): 6 to 10 s each on 8 vCPUs (AMD EPYC, Intel Xeon).", "single points of a molecule or a capped cluster in HSE06-D3(BJ), ωB97M-V, r²SCAN+rVV10, in a triple-zeta basis, in PySCF, 3 runs (25 atoms): 183 to 203 s each on 16 vCPUs (AMD EPYC, Intel Xeon).", "CCSD(T) of a molecule or a capped cluster in a triple-zeta basis, with MP2 in a quadruple-zeta one, in PySCF, in which at least one calculation stopped for want of memory, 3 runs (25 atoms): 92 to 129 s each on 16 vCPUs (AMD EPYC, Intel Xeon).", "CCSD(T) of a molecule or a capped cluster in a triple-zeta basis, with MP2 in a quadruple-zeta one, in PySCF, 3 runs (25 atoms): 1,643 to 2,548 s each on 32 vCPUs (AMD EPYC, Intel Xeon)."]}